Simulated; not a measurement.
{"formula": "FeAlSi", "space_group": "I4mm", "property": "altermagnetism and spin splitting", "method": {"name": "r²SCAN", "program": "dft", "known_error": "Its classing of a given order agreed with a second analysis for all 137 antiferromagnets in our tests, so it is as sure as the calculated order and structure."}, "notes": ["These values belong to the calculated collinear order, which may well not be the real one, and another order would have others.", "The remaining notes are on the crystal's structure and ground state.", "r²SCAN puts the magnetic metals Cr, Fe and Co too low in energy beside many of their compounds, so one that has been made can seem unstable, most of all where that element is among its competing phases.", "r²SCAN can give a metal moments that are too large, or that the real one lacks, and can choose the wrong order."], "caution": "The crystal's structure or ground state is in some doubt; see the notes after the results.", "values": {"is_altermagnet": false, "largest_spin_moment_within_a_sphere_μB": 1.31}, "structure": {"cell": {"a": 3.051, "c": 7.784}, "sites": [["Fe", "2a", 0, 0, 0], ["Al", "2a", 0, 0, 0.3273], ["Si", "2a", 0, 0, 0.6426]], "relaxed_in": "r²SCAN", "starting_structure": "a calculated one from the Alexandria database"}, "ground_state": {"method": "r²SCAN", "program": "dft", "energy_above_hull_meV_per_atom": 39, "magnetic_order": "antiferromagnetic", "kind_of_order_is_decided_in_this_method": false}, "notes_on_the_results": {"notes": ["In the calculated order, spins are parallel out to 4.31 Å, and opposed in all of the Fe–Fe pairs at 4.45 Å and in none at 6.10 Å. The real crystal's pattern can be another.", "It isn't an altermagnet, since a translation takes one spin's atoms to the other's, which makes the two spins' bands the same at every k-point. None of the orders that were searched is one.", "The remaining notes are on the crystal's structure and ground state.", "The magnetic order is undecided, since the lowest states are too close to rank with confidence."]}}